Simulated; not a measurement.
{"formula": "Ag2ZnF4", "space_group": "Pbam", "property": "effective masses", "method": {"name": "r²SCAN without spin–orbit coupling or phonons, as the bare bands' conductivity masses, averaged over each edge's carriers at 300 K", "program": "The DFT code and BoltzTraP2 26.3.1"}, "notes": ["A carrier's mass is the harmonic mean over directions.", "The distance to the next band is the least at one k-point, among the states within 0.1 eV of the edge.", "Coordinates of k are in the reciprocal axes of the conventional cell.", "The remaining notes are on the crystal's structure and ground state.", "r²SCAN puts Cu's and Ag's filled d levels too high, so such a compound's gap is typically 1 to 2 eV too narrow, and can close."], "caution": "Some of these results are doubtful; see the notes after them.", "values": {"electron_mass_mₑ": 0.48, "electron_masses_by_direction_mₑ": {"along a": 0.42, "along b": 0.51, "along c": 0.53}, "electron_density_of_states_mass_mₑ": 0.48, "effective_density_of_conduction_states_at_300_K_per_cm3": 8.3e+18, "conduction_bottom_at": "Γ", "distance_to_the_next_conduction_band_eV": 1.59, "hole_mass_mₑ": 4.8, "hole_masses_by_direction_mₑ": {"along a": 2.3, "along c": 6.3, "along b": 25}, "hole_density_of_states_mass_mₑ": 6.5, "effective_density_of_valence_states_at_300_K_per_cm3": 4.1e+20, "valence_top_at": "zone-boundary point k = (0, 0, 0.5)", "distance_to_the_next_valence_band_eV": 0.0}, "structure": {"cell": {"a": 6.201, "b": 9.509, "c": 3.115}, "sites": [["Ag", "4g", 0.0485, 0.343, 0], ["Zn", "2b", 0, 0, 0.5], ["F", "4g", 0.1947, 0.0622, 0], ["F", "4h", 0.15, 0.8157, 0.5]], "relaxed_in": "r²SCAN", "starting_structure": "a calculated one from the Open Quantum Materials Database"}, "ground_state": {"method": "r²SCAN", "program": "dft", "energy_above_hull_meV_per_atom": 0, "magnetic_order": "none"}, "notes_on_the_results": {"notes": ["The gap of these bands, 1.27 eV, is well under HSE06's with spin–orbit coupling, 2.56, so their edges may be other states than the real ones, or have other shapes."], "on_the_method": {"known_error": "We have no test on bands as narrow as its holes', whose masses depend strongly on the functional, and whose real carriers often hop as small polarons."}}, "run_times": {"this_property": ["r²SCAN single point with band energies, 2 runs (14 atoms, 48 k-points): 11 s (bands at 66 k-points) and 13 s (bands at 29 k-points) on 4 vCPUs (AMD EPYC).", "r²SCAN single point with band energies, 4 runs (14 atoms, 48 k-points): from 8 s to 11 s (both of those: bands at 320 k-points) on 16 vCPUs (AMD EPYC), summing to 40 s.", "BoltzTraP2, band interpolation and Boltzmann transport (14 atoms, 11 bands, 403 irreducible k-points): 22 s on 4 vCPUs (Intel Xeon).", "Together these used 14 vCPU-minutes."]}}